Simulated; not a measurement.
{"formula": "CsNaPdAs2", "space_group": "Cmcm", "property": "orbital make-up of the electronic states", "method": {"name": "r²SCAN+rVV10, with Löwdin's projections of the states", "program": "our DFT code", "known_error": "In our tests on 61 crystals, our DFT code and VASP agreed within 0.05 eV on a centre and 1 point on a share nine times in ten, but another choice of orbitals often changes a share by 10 to 60% of itself, and typically moves a centre by 0.1 eV, or by 0.3 for an early metal's d and 0.7 for a metal's p."}, "notes": ["Our DFT code projects the states on free atoms' orbitals, made orthogonal by Löwdin's method, and our own script averages over energy, so counts and shares are approximate.", "A shell's centre is the mean energy of the middle 80% of its filled states, over all its element's atoms, and its marks are the means around their 10% and 90% points. Its count includes its share of the bonds, so a formally empty shell has one too.", "Energies are from the valence-band top, and states are counted down to −12 eV, or −17 for Cs 5p, As 4s and As 4p. A shell may have gaps between its marks, so its centre is a mean and needn't be a level. Weight in a distant band can pull a mark far out, and the centre too.", "The shares of the highest filled and the lowest empty state are means over any states that are degenerate with them. Those within 0.3 eV can differ, since a flatter band nearby can outweigh that state.", "The rest of the states lies in shells that aren't named, such as most elements' outer s, or in no orbital, as between the atoms. Most metals' empty p shells aren't projected on, so their neighbours' counts and shares take in part of that weight.", "The empty d shell of Cs isn't projected on, so the other atoms' shares take in part of that weight.", "These states are calculated without spin–orbit coupling, which would split Cs 5p."], "caution": "The crystal's structure or ground state is in some doubt; see the notes after the results.", "values": {"filled_shells": {"Cs 5p": {"electrons_per_atom": 6.0, "centre_eV": -9.37, "lower_mark_eV": -10.0, "upper_mark_eV": -8.8}, "Pd 4d": {"electrons_per_atom": 9.3, "centre_eV": -2.74, "lower_mark_eV": -4.3, "upper_mark_eV": -1.2}, "As 4s": {"electrons_per_atom": 1.7, "centre_eV": -10.69, "lower_mark_eV": -12.9, "upper_mark_eV": -6.5}, "As 4p": {"electrons_per_atom": 3.9, "centre_eV": -2.64, "lower_mark_eV": -5.9, "upper_mark_eV": -0.6}}, "shares_within_0.3_eV_of_the_valence_band_top_percent": {"Pd 4d": 53, "As 4p": 39, "the rest": 8}, "shares_within_0.3_eV_of_the_conduction_band_bottom_percent": {"As 4p": 72, "Pd 4d": 12, "As 4s": 1, "the rest": 16}, "shares_of_the_highest_filled_state_percent": {"Pd 4d": 66, "As 4p": 27, "the rest": 7}, "shares_of_the_lowest_empty_state_percent": {"As 4p": 72, "Pd 4d": 7, "As 4s": 2, "the rest": 20}}, "structure": {"cell": {"a": 6.901, "b": 12.899, "c": 5.986}, "sites": [["Cs", "4c", 0, 0.4006, 0.25], ["Na", "4c", 0, 0.799, 0.25], ["Pd", "4a", 0, 0, 0], ["As", "8g", 0.1739, 0.125, 0.25]], "relaxed_in": "r²SCAN+rVV10", "starting_structure": "a calculated one, made by putting other elements into a structure from the Materials Project or the Crystallography Open Database and relaxing it with the learned potential PET-OMat"}, "ground_state": {"method": "r²SCAN+rVV10", "program": "our DFT code", "energy_above_hull_meV_per_atom": 1, "magnetic_order": "none"}, "notes_on_the_results": {"notes": ["The highest energy at which Cs 5p holds most of the states is −8.72 eV, with no empty range between that and the next filled states.", "The remaining notes are on the crystal's structure and ground state.", "At its size, the gap in r²SCAN+rVV10 is typically 20 to 40% too narrow, by our tests, and can be under half the real one."]}, "run_times": {"this_property": ["Our DFT code, r²SCAN+rVV10 single point with density of states (10 atoms, 5×5×5 k-mesh, 810-point k-mesh for the density of states): 13 s on 16 vCPUs (AMD EPYC)."]}}